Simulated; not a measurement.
{"formula": "Ca3Cu3Ge", "space_group": "C2/m", "property": "Bader charges", "method": {"name": "r²SCAN, with Bader's analysis of the density", "program": "our DFT code", "known_error": "In our tests on over 100 crystals, our DFT code's and VASP's mean charges of an element differed by 0.01 e in the median, and by about 0.3 e at most, in perchlorates, where our DFT code's match a calculation with all the electrons."}, "notes": ["Sites are numbered by element in the order of the structure's list, and are given only where an element's atoms differ by 0.05 e or more.", "A Bader charge is not an oxidation state: in a salt it's usually smaller, and in an alloy it also counts how the atoms share the space.", "Our own script averages the atoms' charges, and gives any maximum of the density on a bond between two like atoms of a non-metal or metalloid to those atoms.", "Electrons between the atoms, as in an electride, count as an atom's unless the density has a maximum there."], "structure": {"cell": {"a": 10.49, "b": 4.28, "c": 14.493, "beta": 110.24}, "sites": [["Ca", "4i", 0.0408, 0, 0.3905], ["Ca", "4i", 0.106, 0, 0.9222], ["Ca", "4i", 0.2574, 0, 0.2339], ["Cu", "4i", 0.3578, 0, 0.46], ["Cu", "4i", 0.4074, 0, 0.9219], ["Cu", "4i", 0.4414, 0, 0.7657], ["Ge", "4i", 0.2496, 0, 0.6082]], "relaxed_in": "r²SCAN", "starting_structure": "a calculated one from the Alexandria database"}, "values": {"mean_charges_e": {"Ca": 1.33, "Cu": -0.99, "Ge": -1.02}, "charges_of_unlike_sites_e": {"Cu1": -0.52, "Cu2": -1.26, "Cu3": -1.2}, "mean_basin_volumes_Å3": {"Ca": 15.4, "Cu": 26.8, "Ge": 26.0}}, "ground_state": {"method": "r²SCAN", "program": "our DFT code", "energy_above_hull_meV_per_atom": 121, "magnetic_order": "none"}, "run_times": {"this_property": ["Our DFT code, r²SCAN single point with Bader charges (14 atoms, 288 k-points): 23 s on 16 vCPUs (Intel Xeon)."]}}